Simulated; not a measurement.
{"formula": "Fe2C", "space_group": "Pnnm", "property": "optical response and colour of a metal", "method": {"name": "r²SCAN", "program": "dft", "known_error": "In our tests on 21 metals, its reflectance near 633 nm missed the measured one by 4 percentage points in the median, but by 19 to 28 in copper, TiN and AuAl₂, and in an earlier test by 38 in VN."}, "notes": ["The spectrum is that of independent particles, without local fields or spin–orbit coupling. The free electrons' damping isn't calculated, but taken as 0.1 eV. The transitions between bands are smeared by 0.1 eV, and their lifetimes, which would smooth peaks and dips, are left out.", "A reflectance is a flat surface's at normal incidence, and the colour is that of its mirror reflection in daylight. They and ε are means over polarisations. The film is free-standing and has that mean ε, and the sunlight is AM1.5G. The sphere is far smaller than the wavelength, and a value for a range is a mean over photon energy. The dip is the lowest clear local minimum from 390 to 750 nm, and its place is only rough.", "These are the figures of the magnetic order that is given, and can change much with that order. The plasma energy and colour can be far off if the moments are false.", "The lowest plasmon is taken as the first energy at which ε₁ rises through zero with an ε₂ under 2, or under 5 if that zero is sharp. The strongest peak of energy loss can lie far higher. Over 8 eV ε₁ often grazes zero, so the plasmon can be many eV wide, and another zero could have counted. Its energy hasn't been tested against measurement.", "The remaining notes are on the crystal's structure and ground state.", "r²SCAN puts the magnetic metals Cr, Fe and Co too low in energy beside many of their compounds, so one that has been made can seem unstable, most of all where that element is among its competing phases.", "r²SCAN can give a metal moments that are too large, or that the real one lacks, and can choose the wrong order."], "caution": "The crystal's structure or ground state is in some doubt; see the notes after the results.", "values": {"unscreened_plasma_energy_of_free_electrons_eV": 3.9, "least_unscreened_plasma_energy_over_polarisations_eV": 3.56, "polarisation_of_plasmon_and_onset": "along a", "lowest_plasmon_eV": 12.73, "interband_onset_eV": null, "reflectance_percent": {"450 nm": 49, "550 nm": 50, "633 nm": 52, "650 nm": 53}, "permittivity_at_633_nm": {"ε1": 2.1, "ε2": 20}, "dip_in_reflectance": {"wavelength_nm": 440, "reflectance_percent": 48}, "interband_ε2": {"0.5 eV": 49, "0.75 eV": 38, "1 eV": 36, "1.25 eV": 29, "1.5 eV": 25, "2 eV": 19, "3 eV": 17, "5 eV": 8.2}, "colour_CIELAB": {"L*": 76, "a*": 0, "b*": 1, "C*": 1}, "sunlight_absorbed_by_an_opaque_piece_percent": 44, "daylight_through_a_10_nm_film_percent": 23, "width_of_hyperbolic_range_eV": 0.0, "absorption_of_a_small_sphere_in_water_um2_per_um3": {"400 to 700 nm": 13, "700 to 1350 nm": 5.1}, "mean_interband_ε2_from_800_to_2500_nm": 35}, "structure": {"cell": {"a": 4.215, "b": 4.815, "c": 2.798}, "sites": [["Fe", "4g", 0.2492, 0.3419, 0], ["C", "2a", 0, 0, 0]], "relaxed_in": "r²SCAN", "starting_structure": "a calculated one from the Materials Project"}, "ground_state": {"method": "r²SCAN", "program": "dft", "energy_above_hull_meV_per_atom": 199, "magnetic_order": "ferromagnetic", "kind_of_order_is_decided_in_this_method": false}, "notes_on_the_results": {"notes": ["The free electrons' plasma energy is 3.90 eV (4.3 along a, 3.8 along b and 3.6 along c). The plasmon is given for light polarised along a, where the crystal conducts best. That polarisation's ε₁ first rises through zero at 1.45 eV, but with an ε₂ of 22 that is too damped to count as a plasmon. The lowest zero that is sharp, or has little loss, is the plasmon at 12.73 eV.", "Up to 8 eV, the mean ε₂ of the transitions between bands has a local peak of 11 at 6.0 eV. For light polarised along a, the ε₂ of the transitions between bands is already over 1 at 0.3 eV, the lowest energy that is looked at, so no onset is given. A clear window, in which it stays under 1 just above the plasmon, is looked for only where the plasmon lies under 5 eV.", "Between 0.5 and 5 eV, a small sphere of it in water absorbs with its most prominent peak at 4.60 eV, where its cross-section for each volume is 60 μm² per μm³ and ε is −1.0 + 6.0i for the polarisation that absorbs most. The sphere's plasmon needs ε₁ near −3.5 and a small ε₂.", "From 0.61 eV to 1.63 eV, ε₁ is negative for one polarisation and positive for another, and that is the widest of several such stretches. But to count as hyperbolic it has to be larger in size than ε₂ in both, and no such range is 0.05 eV wide. Within that stretch it comes nearest at 0.80 eV, where ε is −27 + 46i along a, −0.30 + 39i along b and 19 + 31i along c.", "The remaining notes are on the crystal's structure and ground state.", "The magnetic order is undecided, since the lowest states are too close to rank with confidence."]}, "run_times": {"this_property": ["r²SCAN single point with independent-particle optics (6 atoms, 1,728 k-points, 41 empty bands, spin-polarised): 4.7 min on 16 vCPUs (AMD EPYC)."]}}